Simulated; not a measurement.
{"formula": "IrPtBi6", "space_group": "C2/m", "property": "Mössbauer parameters", "of": {"nucleus": "193Ir"}, "method": {"name": "r²SCAN+rVV10", "program": "dft", "known_error": "These runs use's own PAW data, which differ from the ground state's."}, "notes": ["Spin–orbit coupling is left out, which can move the gradients at and beside Ir, Pt and Bi. In our tests it moved some heavy elements' by next to nothing, and Bi's in Bi₂Se₃ by over half.", "Where the asymmetry is near 1, the signs and Vzz's axis say little."], "values": {"sites": {"Ir": {"isomer_shift_mm_per_s": -0.53, "quadrupole_splitting_mm_per_s": -0.2, "Vzz_1e21_V_per_m2": -1.12, "asymmetry": 0.94, "Vzz_axis": "at 18° to its shortest bond (to Bi)"}}}, "structure": {"cell": {"a": 13.803, "b": 9.77, "c": 9.771, "beta": 134.95}, "sites": [["Ir", "4e", 0.25, 0.25, 0], ["Pt", "4f", 0.25, 0.25, 0.5], ["Bi", "4i", 0.1569, 0, 0.3143], ["Bi", "4i", 0.169, 0, 0.014], ["Bi", "8j", 0.0023, 0.3435, 0.8395], ["Bi", "8j", 0.1563, 0.163, 0.659]], "relaxed_in": "r²SCAN+rVV10", "starting_structure": "a calculated one from the Alexandria database"}, "ground_state": {"method": "r²SCAN+rVV10", "program": "dft", "energy_above_hull_meV_per_atom": 37, "magnetic_order": "none"}, "notes_on_the_results": {"notes": ["The parameters are for atoms at rest. Velocities are for the γ ray of 73 keV. The splitting has the sign of eQVzz, for the ground level's tabulated quadrupole moment Q of +751 mb (Stone, IAEA, INDC(NDS)-0833, 2021).", "At Ir, a coarser mesh of k-points changes the quadrupole splitting by 0.02 mm/s.", "By Löwdin's projections in the DFT code, Ir's d orbitals hold 8.20 electrons, and dxy + dx²−y² − (dxz + dyz)/2 − dz² is 0.00, with z along the axis of Vzz. These counts move charge from anions to cations, so they compare only between sites with like neighbours, and to about 0.03 electron. A positive imbalance makes Vzz more positive, but uneven p orbitals, which aren't counted, often outweigh it.", "The isomer shift is against Ir metal, from the density at the nucleus by a straight line that is fitted to the measured shifts of 7 sites. So few sites make the known error itself unsure, and five of them are complex ions, which we calculated in salts of our own choice."]}, "run_times": {"this_property": ["r²SCAN+rVV10 single point with electric field gradients (16 atoms, 448 k-points): 57 s on 16 vCPUs (Intel Xeon).", "r²SCAN+rVV10 single point with electric field gradients on a coarser k-mesh as a check (16 atoms, 192 k-points): 3.6 min on 4 vCPUs (Intel Xeon).", "r²SCAN+rVV10 single point (16 atoms, 192 k-points): 20 s on 16 vCPUs (AMD EPYC).", "Together these used 35 vCPU-minutes."]}}